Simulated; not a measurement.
{"formula": "Sm2Ti2O5S2", "space_group": "I4/mmm", "property": "a calculation that gave no result", "of": "the paramagnet's gap, local moments and mass enhancement, from its d electrons' repulsion", "method": {"name": "DFT+DMFT, starting from the crystal as relaxed in r²SCAN", "program": "Quantum ESPRESSO 7.5", "settings": {"double_counting": "following", "bands": "pbesol", "kelvin": 600, "anion_u": true}, "in_general": "Dynamical mean-field theory solves open d shells' density–density repulsion by quantum Monte Carlo, without magnetic order, spin–orbit coupling or correlations between atoms. It starts from DFT, with a fixed U lowering anions' p levels. U is from linear response (±0.5 eV), and J 70% of the atom's. Gaps are mostly within 1 eV of measurement (Fe₂O₃'s is nearly doubled), γ within about threefold. Some Mott insulators stay metallic. This calculation starts from PBEsol's bands. In our tests its gaps on r²SCAN's and PBEsol's bands differed by up to about 0.8 eV, either way. On r²SCAN's its γ was lower in 9 of 10 metals, typically by 15%, and so further below measurement in 8. On r²SCAN's bands over a third of the high-spin oxides of Mn, Fe and Co didn't settle, and so got no values. On PBEsol's, the fluoride MnF₂'s gap is 2 to 4 eV too narrow. Quantum ESPRESSO gives the bands and U. TRIQS gives the orbitals and lattice sums, and w2dynamics the Monte Carlo, which TRIQS repeats. Our own scripts run the loop, fit the self-energy, and derive gaps, masses and γ.", "caveats": ["Our PAW files hold the 4f electrons of Sm in the core, as those of a trivalent ion, so its 4f moments and levels are left out unless a method treats that shell by name."]}, "notes": ["Its times may leave out other runs that it had begun."], "structure": {"cell": {"a": 3.816, "c": 23.136}, "sites": [["Sm", "4e", 0, 0, 0.3344], ["Ti", "4e", 0, 0, 0.0776], ["O", "2a", 0, 0, 0], ["O", "8g", 0, 0.5, 0.0972], ["S", "4e", 0, 0, 0.2038]], "relaxed_in": "r²SCAN", "starting_structure": "a measured one from the Crystallography Open Database"}, "notes_on_the_results": {"notes": ["In PBEsol without spin, the d shell of Ti has under 0.25 states in the nearest 1.5 eV of the filled bands or of the empty ones. That is this method's cut-off, so it finds no open shell to correlate."]}, "run_times": {"this_calculation": ["Quantum ESPRESSO, PBEsol ground state with its orbital projections (11 atoms): 13 s on 16 vCPUs (Intel Xeon)."]}}